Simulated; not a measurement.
{"formula": "Sr2Au4ZnSn3", "space_group": "P-4m2", "property": "plasma frequency and Fermi velocity", "method": {"name": "r²SCAN", "program": "The DFT code and BoltzTraP2 26.3.1", "known_error": "In our tests on 28 metals, its plasma frequencies missed the measured ones by 13% in the median and were mostly too high, most of all in the magnets Fe and FeSn, at 1.7 and 2.6 times the measured."}, "notes": ["BoltzTraP2 interpolated the bands from 228 irreducible k-points. The sums over the Fermi surface are at 300 K, without spin–orbit coupling. The plasma frequency is Drude's, unscreened. All electrons are taken to have one mean free path λ, which isn't calculated. Correlations that make electrons heavier are left out."], "structure": {"cell": {"a": 4.66, "c": 11.1}, "sites": [["Sr", "2g", 0, 0.5, 0.2476], ["Au", "1a", 0, 0, 0], ["Au", "1b", 0.5, 0.5, 0], ["Au", "2g", 0, 0.5, 0.6236], ["Zn", "1c", 0.5, 0.5, 0.5], ["Sn", "1d", 0, 0, 0.5], ["Sn", "2g", 0, 0.5, 0.8664]], "relaxed_in": "r²SCAN", "starting_structure": "a calculated one from the Alexandria database"}, "values": {"plasma_frequency_eV": 4.83, "rms_fermi_velocity_1e5_m_per_s": 7.29, "resistivity_times_mean_free_path_1e-16_ohm_m2": 16.5, "lowest_plasma_frequency_eV": 4.38, "highest_plasma_frequency_eV": 5.04, "resistivity_times_mean_free_path_along_best_axis_1e-16_ohm_m2": 14.3, "resistivity_times_mean_free_path_along_worst_axis_1e-16_ohm_m2": 23.3}, "ground_state": {"method": "r²SCAN", "program": "dft", "energy_above_hull_meV_per_atom": 7, "magnetic_order": "none"}, "notes_on_the_results": {"notes": ["The plasma frequency is 5.04 eV in the ab plane and 4.38 along c, with a root mean square of 4.83. On their own k-mesh, these sums have 0.41 states per eV and atom at the Fermi level.", "The resistivity times λ is 14.3 × 10⁻¹⁶ Ω m² in the ab plane and 23.3 along c, with a harmonic mean of 16.5."]}, "run_times": {"this_property": ["r²SCAN single point with band energies (10 atoms, 196 k-points, bands at 40 k-points): 31 s on 4 vCPUs (AMD EPYC).", "r²SCAN single point with band energies, 4 runs (10 atoms, 196 k-points): from 19 s (bands at 92 k-points) to 47 s (bands at 320 k-points) on 16 vCPUs (AMD EPYC), summing to 2.0 min.", "BoltzTraP2, band interpolation and Boltzmann transport, 3 runs (10 atoms, 6 bands): from 8 s (92 irreducible k-points) to 9 s (228 irreducible k-points) on 4 vCPUs (AMD EPYC), summing to 26 s.", "Together these used 37 vCPU-minutes."]}}